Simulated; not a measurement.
{"film": "amorphous InGaZnO₄", "defect": "one added H", "method": "Plane-wave PAW DFT in VASP 6.6.1, with the potentials In_d, Ga_d_GW, Zn, O and H, at 450 eV, in a periodic amorphous cell of about 72 metal atoms, made self-consistent at the one k-point (¼, ¼, ¼). Each run begins with a rough one in PBEsol, which in a charged cell gives a BRMIX warning, as it starts from neutral atoms. Every run is a single point at a structure that r²SCAN relaxed in our DFT code, in a cell that a learned potential had quenched. A defect's structure is a minimum from a search about one site. It needn't be the lowest there, nor its charge the stable one. The cell has one defect for about 100 O, and a uniform background cancels any charge. Its O are matched to the perfect film's by the least movement, which also names any vacant site, and a distance from the defect is from the nearest of that site and its H. r²SCAN and LAK are meta-GGAs, and HSE06 is a screened hybrid. A quadrupole coupling, as NMR sees it, is C_Q = eQV_zz/h, where V_zz is the largest principal value in size of the electric field gradient at the nucleus, with the atoms at rest and no spin. η is that tensor's asymmetry, from 0 to 1, and near 1 the sign of C_Q means little. Q is 2.85783 for ²H, −25.58 for ¹⁷O, 772 for ¹¹⁵In, 107 for ⁷¹Ga and 122 for ⁶⁷Zn, in mb (Pyykkö, Mol. Phys. 116, 1328, 2018), the last good to 8%. The cores are frozen, so their polarisation is left out. The atoms described are any H, any hydroxyl's O, the nearest metal to any H on metal and, where electrons are trapped, the nearby metal or pair of metals whose spheres gain most s electrons in r²SCAN. Beside an H, those must also match the metals that hold the electrons in our DFT code. If that leaves no O or no metal, the most changed one is added, which is that within 4 Å whose 1s level the defect moves most, up or down. In, Ga and Zn count as bonded to O within 2.65, 2.35 and 2.5 Å, and to H within 2.45, 2.2 and 2.25, and H to O within 1.3.", "film's_making": "The film is modelled by 8 cubic, periodic and stoichiometric cells of 168 atoms, with no surface and no hydrogen of their own. A learned potential cooled each from a melt, at 10 K/ps from 1,900 to 700 K, at no pressure. r²SCAN relaxed the cells to zero pressure, though a cube keeps a shear stress of about 1 GPa, and aged them: it put a vacancy (neutral, and +2) or a proton at each O, or a hydride beside each metal atom, relaxed, undid that and relaxed again, and kept any form that was over 0.04 eV lower with no O–O or metal–metal bond. A wider search can still find lower ones. A sputtered or ALD film isn't made so, and its structure may differ.", "known_errors": "Against PySCF's r²SCAN with all electrons in 11 small molecules, the gradients at In, Ga and Zn were on average 10 to 12% too small with the usual potentials, and 2 to 4% with semicore ones, which free the next s and p shells. With either they were about 4% too small at O, and 3% too large at H. In four cells of amorphous InGaZnO₄, semicore potentials raised In's by 10%, Ga's by 9% and Zn's by 4%. No value here is corrected for that. In five defects' cells with the usual potentials, a cutoff of 600 eV or four k-points moved an element's in r²SCAN by under 1% on average. No larger cell was tried, and no second code has repeated a film.", "lab_check": "Against seven measured couplings of Zn, Ga and O in crystalline oxides and hydroxides, r²SCAN's median miss was 20%, which misses our bar of 15%, LAK's 20% and HSE06's 18%. r²SCAN's were 20 to 26% too small at three Ga, 43% at the one Zn, and up to 17% too large at three O. With semicore potentials, which we tried afterwards, its median miss was 18%. We found none at In or H, or in a film.", "series": "Quadrupole couplings: added H atoms in amorphous InGaZnO₄", "cell": {"name": "cell 6, site 132", "atoms_with_no_defect": "In24 Ga24 Zn24 O96", "side_Å": 12.75, "film's_density_g/cm³": 5.84}, "charge": "−1", "hydrogen_is": "H on metal", "atoms_within_4_Å_of_the_defect_or_described_below,_by_their_numbers_in_this_cell,_xyz_in_Å": "H 168: 0.00 0.00 0.00; Zn 70: 1.12 1.06 -0.65; Zn 63: -1.59 0.76 -0.32; In 20: -0.02 -1.68 -1.35; O 154: 1.95 -0.75 -1.18; O 132: -1.82 0.25 1.62; Zn 55: -0.38 -1.06 2.18; O 133: -1.90 -0.82 -1.42; O 81: -0.53 2.50 -0.63; O 93: -0.27 -2.53 0.80; O 138: 1.56 -0.38 2.21; O 76: 1.65 2.19 0.90; In 23: 2.99 -0.81 0.66; Ga 34: 1.47 1.47 2.59; O 82: 1.68 1.78 -2.40; Zn 67: -0.22 2.63 -2.56; O 115: 0.47 -0.91 -3.55; Ga 46: 0.52 3.68 0.44; Zn 71: -3.42 -0.78 1.43; O 117: -3.20 1.91 -0.71; Ga 45: -2.27 1.85 2.55; O 86: -0.06 1.58 3.63; Zn 64: 2.42 -0.22 -3.15", "about_this_form": ["This form came from a search for H on metal, which usually isn't the lowest at this charge: in r²SCAN a hydroxyl beside a metal–metal bond is often lower."], "nuclei": [{"nucleus": "²H of atom 168", "is": "an H on metal", "neighbours_(and_how_many_O_each_metal_has)": "Zn at 1.68 Å (4 O), Zn at 1.79 Å (4 O), In at 2.16 Å (5 O); nearest O at 2.40 and 2.45 Å", "C_Q_MHz": {"r²SCAN": 0.029, "LAK": 0.03, "HSE06": 0.03}, "η": {"r²SCAN": 0.89, "LAK": 0.89, "HSE06": 0.89}}, {"nucleus": "¹⁷O of atom 133", "is": "the most changed O within 4 Å", "neighbours_(and_how_many_O_each_metal_has)": "Zn at 1.95 Å (4 O), In at 2.07 Å (5 O), In at 2.12 Å (6 O)", "from_the_defect_Å": 2.51, "in_the_perfect_film": "Zn at 1.89 Å (4 O), In at 2.05 Å (5 O), In at 2.19 Å (6 O)", "moved_from_there_Å": 0.11, "in_the_perfect_film_in_r²SCAN": {"C_Q_MHz": 5.69, "η": 0.35}, "C_Q_MHz": {"r²SCAN": 5.13, "LAK": 4.78, "HSE06": 5.3}, "η": {"r²SCAN": 0.51, "LAK": 0.49, "HSE06": 0.56}}, {"nucleus": "⁶⁷Zn of atom 70", "is": "the nearest metal to an H on metal", "neighbours": "O at 1.97, 1.99, 2.06 and 2.19 Å; H at 1.68 Å; nearest metal Zn at 2.75 Å", "from_the_defect_Å": 1.68, "in_the_perfect_film": "O at 1.89, 1.95, 1.99 and 2.01 Å; nearest metal Zn at 2.80 Å", "moved_from_there_Å": 0.17, "in_the_perfect_film_in_r²SCAN": {"C_Q_MHz": 28.9, "η": 0.52}, "C_Q_MHz": {"r²SCAN": 22.4, "LAK": 22.9, "HSE06": 22.7}, "η": {"r²SCAN": 0.25, "LAK": 0.26, "HSE06": 0.28}}], "other_atoms_within_4_Å": {"columns": "the atom (and its neighbours), its distance from the defect in Å, C_Q in MHz in the perfect film in r²SCAN, the same here in r²SCAN, LAK and HSE06, and η here in r²SCAN", "rows": ["Zn 63 (4 O and 1 H, was 4 O) 1.79 -18.0 11.9 12.2 12.4 0.80", "In 20 (5 O and 1 H, was 5 O) 2.16 229 226 225 241 0.34", "O 154 (In2Zn2, was In2Zn) 2.40 -4.02 -4.01 -3.86 -4.26 0.84", "O 132 (GaZn3) 2.45 -1.01 -1.76 -1.74 -1.81 0.85", "Zn 55 (4 O) 2.46 -14.6 -12.3 -12.5 -12.7 0.68", "O 81 (InGaZn3) 2.63 -2.76 -2.44 -2.38 -2.51 0.89", "O 93 (In2GaZn) 2.67 1.91 1.60 1.60 1.57 0.23", "O 138 (InGaZn2) 2.74 2.22 -2.13 -2.03 -2.23 0.81", "O 76 (Ga2Zn) 2.89 3.73 3.65 3.45 3.80 0.64", "In 23 (5 O) 3.17 -209 -169 -167 -177 0.73", "Ga 34 (4 O) 3.33 16.5 17.7 17.6 18.2 0.57", "O 82 (GaZn3) 3.43 -2.71 -2.29 -2.15 -2.45 0.62", "Zn 67 (5 O) 3.68 -19.7 -17.9 -18.2 -18.6 0.49", "O 115 (In2GaZn) 3.70 -2.81 -2.74 -2.59 -2.80 0.81", "Ga 46 (5 O, was 6 O) 3.74 11.7 15.7 15.9 16.2 0.58", "Zn 71 (4 O) 3.79 -13.8 -14.9 -15.4 -15.8 0.33", "O 117 (In2GaZn) 3.80 1.40 -1.49 -1.44 -1.52 0.61", "Ga 45 (4 O, was 5 O) 3.88 -21.9 -22.9 -23.1 -23.8 0.24", "O 86 (GaZn2, was Ga2Zn2) 3.96 -2.93 -3.44 -3.32 -3.55 0.75", "Zn 64 (6 O, was 5 O) 3.98 15.6 9.4 9.6 9.6 0.56"]}, "run_times": ["r²SCAN ground state, with core levels and field gradients, in VASP, 2 runs (168 to 169 atoms): 497 to 534 s each on 16 vCPUs (AMD EPYC, Intel Xeon).", "LAK ground state, with core levels and field gradients, in VASP (169 atoms): 681 s on 16 vCPUs (Intel Xeon).", "HSE06 ground state, with core levels and field gradients, in VASP (169 atoms): 3,051 s on 16 vCPUs (AMD EPYC)."]}